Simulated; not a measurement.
{"formula": "AgMoO2(PO4)", "space_group": "P2_1/c", "property": "effective masses", "method": {"name": "r²SCAN without spin–orbit coupling or phonons, as the bare bands' conductivity masses, averaged over each edge's carriers at 300 K", "program": "The DFT code and BoltzTraP2 26.3.1"}, "notes": ["A carrier's mass is the harmonic mean over directions.", "The distance to the next band is the least at one k-point, among the states within 0.1 eV of the edge.", "Coordinates of k are in the reciprocal axes of the conventional cell.", "The remaining notes are on the crystal's structure and ground state.", "r²SCAN puts Cu's and Ag's filled d levels too high, so such a compound's gap is typically 0.8 to 1.5 eV too narrow, and can close."], "caution": "Some of these results are doubtful; see the notes after them.", "values": {"electron_mass_mₑ": 7.8, "electron_masses_by_direction_mₑ": {"at 2° from a": 3.8, "along b": 14, "at 2° from the normal to the ab plane": 22}, "electron_density_of_states_mass_mₑ": 7.2, "effective_density_of_conduction_states_at_300_K_per_cm3": 4.9e+20, "conduction_bottom_at": "zone-boundary point k = (0.5, 0, 0)", "distance_to_the_next_conduction_band_eV": 0.0, "hole_mass_mₑ": 6.8, "hole_masses_by_direction_mₑ": {"at 7° from c": 2.7, "along b": 21, "at 7° from the normal to the bc plane": 38}, "hole_density_of_states_mass_mₑ": 7.6, "effective_density_of_valence_states_at_300_K_per_cm3": 5.2e+20, "valence_top_at": "zone-boundary point k = (0.5, 0, 0)", "distance_to_the_next_valence_band_eV": 0.0}, "structure": {"cell": {"a": 6.346, "b": 11.924, "c": 13.408, "beta": 115.66}, "sites": [["Ag", "4e", 0.0829, 0.213, 0.1255], ["Ag", "4e", 0.3725, 0.7019, 0.8587], ["Mo", "4e", 0.1438, 0.1014, 0.8851], ["Mo", "4e", 0.3759, 0.6019, 0.1311], ["P", "4e", 0.1897, 0.1129, 0.4356], ["P", "4e", 0.3663, 0.5414, 0.6233], ["O", "4e", 0.0373, 0.1644, 0.7556], ["O", "4e", 0.0626, 0.5683, 0.1208], ["O", "4e", 0.1072, 0.9613, 0.8581], ["O", "4e", 0.1492, 0.6164, 0.5959], ["O", "4e", 0.1957, 0.2374, 0.4656], ["O", "4e", 0.2741, 0.6752, 0.0078], ["O", "4e", 0.2918, 0.0704, 0.0624], ["O", "4e", 0.2955, 0.096, 0.3526], ["O", "4e", 0.3342, 0.0509, 0.5429], ["O", "4e", 0.444, 0.7037, 0.2316], ["O", "4e", 0.4765, 0.1083, 0.9174], ["O", "4e", 0.4961, 0.5248, 0.7476]], "relaxed_in": "r²SCAN", "starting_structure": "a calculated one from the Materials Project"}, "ground_state": {"method": "r²SCAN", "program": "dft", "energy_above_hull_meV_per_atom": 0, "magnetic_order": "none"}, "notes_on_the_results": {"on_the_method": {"known_error": "We have no test on bands as narrow as its electrons' and holes', whose masses depend strongly on the functional, and whose real carriers often hop as small polarons."}}, "run_times": {"this_property": ["r²SCAN single point with band energies, 7 runs (72 atoms, 12 k-points): from 33 s (bands at 26 k-points) to 2.8 min (bands at 160 k-points) on 16 vCPUs (AMD EPYC), summing to 15 min.", "BoltzTraP2, band interpolation and Boltzmann transport (72 atoms, 21 bands, 436 irreducible k-points): 4 s on 4 vCPUs (Intel Xeon).", "Together these used 4.0 vCPU-hours."]}}